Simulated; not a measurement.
{"formula": "SrScCu2", "space_group": "P4/mmm", "property": "relaxed structure and formation energy", "method": {"name": "r²SCAN", "program": "dft", "known_error": "On alloys and other crystals with few anions or none in our tests, it missed measured formation enthalpies by 0.05 eV per atom and volumes by 1.5% on average. Its competing phases and elements may have used any of our builds. Put on one zero, their energies agreed within 0.13 meV per atom in nine of ten, but about one magnetic run in fifty ended in another state."}, "notes": ["A learned potential took the relaxation's first steps, and DFT finished it. No distortion of lower symmetry was looked for, except any that an order of spins or orbitals brings, so the crystal may be unstable against one.", "The hull is built from a list of measured and predicted phases of these elements, in the same method. Most of those were relaxed by a learned potential and then loosely by DFT, which in a few left the potential's cell as it was.", "In our tests the cohesive energies of 22 transition metals missed by 0.4 eV per atom on average, and a compound carries its elements' errors in proportion.", "The states at the Fermi level are averaged over about 0.1 eV.", "The formation energy is relative to fcc Sr (ferromagnetic in r²SCAN, unlike the real metal; the moments lower that metal by about 8 meV per Sr atom), hcp Sc (ferromagnetic in r²SCAN, unlike the real metal; the moments lower that metal by about 40 meV per Sc atom) and fcc Cu.", "Our list of phases has no other structure of this formula, so none was compared."], "structure": {"cell": {"a": 3.46, "c": 7.076}, "sites": [["Sr", "1a", 0, 0, 0], ["Sc", "1b", 0, 0, 0.5], ["Cu", "2h", 0.5, 0.5, 0.317]], "relaxed_in": "r²SCAN", "before_relaxation": {"source": "a calculated one from the Alexandria database", "space_group": "P4/mmm", "cell": {"a": 3.478, "c": 7.131}, "sites": [["Sr", "1a", 0, 0, 0], ["Sc", "1b", 0, 0, 0.5], ["Cu", "2h", 0.5, 0.5, 0.3143]]}}, "values": {"formation_energy_eV_per_atom": -0.063, "energy_above_hull_meV_per_atom": 120, "cohesive_energy_eV_per_atom": 3.47, "band_gap_eV": 0.0, "states_at_fermi_level_per_eV_per_atom": 0.91, "unenhanced_sommerfeld_coefficient_mJ_per_K2_per_mol_of_atoms": 2.15, "density_g_per_cm3": 5.09, "volume_Å3_per_atom": 21.17, "magnetic_order": "none", "dimensions_of_bonding": 3, "is_polar": false, "nearest_neighbours_Å": {"Cu–Cu": 2.59, "Sc–Cu": 2.77, "Sr–Cu": 3.32}, "neighbours": {"Sr": "8 Cu at 3.32 Å, 4 Sr at 3.46 Å and 2 Sc at 3.54 Å", "Sc": "8 Cu at 2.77 Å, 4 Sc at 3.46 Å and 2 Sr at 3.54 Å", "Cu": "1 Cu at 2.59 Å, 4 Sc at 2.77 Å and 4 Sr at 3.32 Å"}, "lowest_mixture_of_other_formulas": [{"formula": "ScCu2", "space_group": "I4/mmm", "share_of_atoms": 0.75, "formation_energy_eV_per_atom": -0.245, "structure_is_from": "the Materials Project"}, {"formula": "Sr", "share_of_atoms": 0.25}], "energy_above_that_mixture_meV_per_atom": 120}, "notes_on_the_results": {"notes": ["No lower state came from starting with parallel or opposed spins."]}, "run_times": {"relaxation_and_ground_state": ["The learned potential PET-MAD, first guess at the structure, which DFT may not use (4 atoms): 18 s on 4 vCPUs (Intel Xeon).", "r²SCAN single point, 15 runs: from 5 s (4 atoms, 392 k-points, light settings) to 18 s (8 atoms, 192 k-points, spin-polarised, light settings) on 4 vCPUs, summing to 2.4 min.", "r²SCAN relaxation (4 atoms, 432 k-points, 5 steps): 8 s on 4 vCPUs (AMD EPYC).", "r²SCAN relaxation (4 atoms, 2,560 k-points, 5 steps): 11 s on 16 vCPUs (AMD EPYC).", "r²SCAN single point with band energies (4 atoms, 512 k-points, bands at 228 k-points): 9 s on 4 vCPUs (AMD EPYC).", "Together these used 15 vCPU-minutes."]}}